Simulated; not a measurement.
{"formula": "CsRb2PdF6", "space_group": "P2_1/c", "property": "orbital make-up of the electronic states", "method": {"name": "r²SCAN, with Löwdin's projections of the states", "program": "our DFT code", "known_error": "In our tests on 61 crystals, our DFT code and VASP agreed within 0.05 eV on a centre and 1 point on a share nine times in ten, but another choice of orbitals often changes a share by 10 to 60% of itself, and typically moves a centre by 0.1 eV, or by 0.3 for an early metal's d and 0.7 for a metal's p."}, "notes": ["Our DFT code projects the states on free atoms' orbitals, made orthogonal by Löwdin's method, and our own script averages over energy, so counts and shares are approximate.", "A shell's centre is the mean energy of the middle 80% of its filled states, over all its element's atoms, and its marks are the means around their 10% and 90% points. Its count includes its share of the bonds, so a formally empty shell has one too.", "What a shell has below the lowest energy that is counted, as in the 2s bands of N, O and F, is left out, so its count can be short.", "Energies are from the valence-band top, and states are counted down to −12 eV, or −17 for Cs 5p and Rb 4p. A shell may have gaps between its marks, so its centre is a mean and needn't be a level. Weight in a distant band can pull a mark far out, and the centre too.", "The shares of the highest filled and the lowest empty state are means over any states that are degenerate with them. Those within 0.3 eV can differ, since a flatter band nearby can outweigh that state.", "The rest of the states lies in shells that aren't named, such as most elements' outer s, or in no orbital, as between the atoms. Most metals' empty p shells aren't projected on, so their neighbours' counts and shares take in part of that weight.", "The empty d shell of Cs isn't projected on, so the other atoms' shares take in part of that weight.", "These states are calculated without spin–orbit coupling, which would split Cs 5p and Rb 4p.", "The remaining notes are on the crystal's structure and ground state.", "r²SCAN can choose the wrong magnetic order, or give one to a crystal that really has none."], "caution": "The crystal's structure or ground state is in some doubt; see the notes after the results.", "structure": {"cell": {"a": 6.64, "b": 6.476, "c": 11.101, "beta": 120.77}, "sites": [["Cs", "2a", 0, 0, 0], ["Rb", "4e", 0.2737, 0.0461, 0.7613], ["Pd", "2d", 0.5, 0, 0.5], ["F", "4e", 0.176, 0.042, 0.297], ["F", "4e", 0.3384, 0.6814, 0.0652], ["F", "4e", 0.4078, 0.243, 0.5687]], "relaxed_in": "r²SCAN", "starting_structure": "a calculated one from the Alexandria database"}, "values": {"filled_shells": {"Cs 5p": {"electrons_per_atom": 5.9, "centre_eV": -7.18, "lower_mark_eV": -7.5, "upper_mark_eV": -5.5}, "Rb 4p": {"electrons_per_atom": 6.0, "centre_eV": -9.57, "lower_mark_eV": -9.7, "upper_mark_eV": -9.4}, "Pd 4d": {"electrons_per_atom": 7.9, "centre_eV": -3.06, "lower_mark_eV": -5.9, "upper_mark_eV": -0.9}, "F 2p": {"electrons_per_atom": 5.7, "centre_eV": -3.57, "lower_mark_eV": -5.5, "upper_mark_eV": -2.0}}, "shares_within_0.3_eV_of_the_valence_band_top_percent": {"Pd 4d": 49, "F 2p": 47, "the rest": 5}, "shares_within_0.3_eV_of_the_conduction_band_bottom_percent": {"Pd 4d": 55, "F 2p": 40, "the rest": 5}, "shares_of_the_highest_filled_state_percent": {"Pd 4d": 48, "F 2p": 47, "the rest": 5}, "shares_of_the_lowest_empty_state_percent": {"Pd 4d": 55, "F 2p": 39, "the rest": 6}}, "ground_state": {"method": "r²SCAN", "program": "our DFT code", "energy_above_hull_meV_per_atom": 43, "magnetic_order": "antiferromagnetic", "kind_of_order_is_decided_in_this_method": false}, "notes_on_the_results": {"notes": ["The highest energy at which Cs 5p holds most of the states is −7.08 eV, and the next band begins 0.55 eV above that. The highest energy at which Rb 4p holds most of the states is −9.43 eV, and the next band begins 1.85 eV above that.", "The remaining notes are on the crystal's structure and ground state.", "The magnetic order is undecided, since the lowest states are too close to rank with confidence.", "Without a U, the gap in r²SCAN of a compound with moments on an open d shell can be several times too narrow."]}, "run_times": {"this_property": ["Our DFT code, r²SCAN single point with density of states (40 atoms, 48 k-points, 243-point k-mesh for the density of states, spin-polarised): 9.3 min on 16 vCPUs (Intel Xeon)."]}}